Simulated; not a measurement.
{"fragment": "C", "formula": "C", "face": "Ni(111)", "about": "Part of a network of reactions for the thermal atomic layer deposition of Ni on itself. The slab was cut from the crystal at rev-vdW-DF2's lattice (a = 3.497 Å), and is 6.1 Å thick, with its lowest 50% of atoms held. It's a magnet in rev-vdW-DF2, with up to 0.7 μB on an atom, and the learned potentials that proposed its structures take no spin. In rev-vdW-DF2's tests of this slab with Cl, CO and an adatom, a finer k-mesh than the energies' moved an energy of adsorption by up to 0.01 eV (0.8%), a wider cell (where the site was the same) by 0.007 eV (0.4%), and more held layers by 0.01 eV (0.6%), where the percentages are of those energies' mean size. r²SCAN+rVV10 makes the clean slab a stronger magnet than rev-vdW-DF2 does (0.81 μB an atom against 0.65), and can stand apart on it: counted from CH₄ and H₂, it puts a C atom 0.48 eV higher, against at most 0.13 on the pure metals without spin.", "method": "Plane-wave PAW DFT. rev-vdW-DF2 made the structures and vibrations, from starts that learned potentials proposed, and r²SCAN+rVV10, optB88-vdW and RPBE are single points on those structures. optB88-vdW is close kin to rev-vdW-DF2, so their agreement shows little, and RPBE has no dispersion, so it binds large fragments too weakly. A star marks what is adsorbed. Each fragment is alone in its cell on a clean face, where a film that grows is crowded and rough. Energies are electronic, with no zero-point energy unless they say so. The slab is Ni64, with its lowest 32 atoms held, in a cell of 0.85 nm² by 20 Å, with a dipole correction. Its k-mesh is 2×2 shifted for structures and 3×3 shifted for energies, which are extrapolated from a Gaussian smearing of 0.2 eV. Each energy had a search for lower electronic states. rev-vdW-DF2's also tested for a magnet, and the other methods have spin only where it found one. Free molecules and solids were relaxed in rev-vdW-DF2 too, in cells and meshes of their own, and each method has one cutoff for them and the slab. Atoms count as bonded within 1.22 times the sum of their covalent radii plus 0.1 Å, and hollows of different stacking aren't told apart. Wavenumbers are with the slab held still, so by the reduced mass the stretch of a bond to one of its atoms is too low, by up to about half where that atom is much the lighter.", "search": "The learned potential PET-MAD relaxed 32 starts, which were made by docking it at random sites. Another learned potential relaxed 48 more starts. DFT relaxed 2 of the proposed structures.", "known_errors": ["Against 9 binding energies of H, O and small molecules on Ru, Rh and Ir, derived from measurements, the mean absolute error was 0.33 eV (29% of the mean size) in rev-vdW-DF2, 0.49 (43%) in r²SCAN+rVV10, 0.33 (29%) in optB88-vdW and 0.29 (25%) in RPBE. In rev-vdW-DF2, all of them were too strong. RPBE's error is mostly that of NH₃ and two alkanes, which it binds too weakly or not at all. In rev-vdW-DF2, 7 differences between them of over 0.2 eV (0.61 on average) were 25% off, and 100% had the right sign. So rev-vdW-DF2 missed our pass mark (0.2 eV and 25%, with differences under 50% off and 85% right in sign). Trends between faces are barely tested. No measured case had a halogen, a precursor or a large ligand, or was on Mo or a compound.", "A random 75 early fragments were searched again, about three times as hard and from another seed. In rev-vdW-DF2 that found a state over 0.1 eV lower (3% of a mean formation energy) in 6 of them, by at most 0.8 eV. The larger ones among them had had about 50 to 65 starts on PET-MAD, where later ones have 112."], "formation_energy_eV": {"reaction": "CH4(g) → C* + 2 H2(g)", "rev-vdW-DF2": 1.97, "r²SCAN+rVV10": 2.24, "optB88-vdW": 2.0, "RPBE": 2.39, "range": "0.42 eV, 20% of their mean size (0.27 eV without RPBE)", "signs": "agree"}, "in_rev-vdW-DF2": {"bonded": "C to 3 Ni", "bonds_to_the_slab_Å": {"C1–Ni(s)": [1.76, 1.76, 1.76]}, "bader_charge_e": -0.51, "work_function_eV": {"clean": 5.33, "with_it": 5.46}, "d_band_centre_of_the_bonded_atoms_when_clean_eV": -1.46, "moment_of_the_cell_μB": {"clean": 41.45, "with_it": 39.52}, "largest_move_of_a_slab_atom_Å": 0.1, "wavenumbers_cm-1": "540 549 562", "poses_and_their_eV_above_it_on_the_structures_mesh": [["C to 3 Ni", 0.0], ["C to 3 Ni", 0.05]], "structure_Å": "C1 0.00 0.00 0.99; Ni(s) -1.29 -0.76 0.07; Ni(s) 1.30 -0.75 0.07; Ni(s) 0.01 1.50 0.07"}, "run_times": ["a search for a fragment's poses with the learned potential PET-MAD (65 atoms): 39 s on 16 vCPUs (AMD EPYC).", "relaxations with a learned potential, and not DFT (65 atoms): 2 s on one shared H100.", "rev-vdW-DF2 relaxation of a slab, 3 runs (64 to 65 atoms): 78 to 301 s each on 16 vCPUs (AMD EPYC, Intel Xeon).", "rev-vdW-DF2 single point on a slab, with a search for lower electronic states, 3 runs (64 to 65 atoms): 79 to 208 s each on 16 vCPUs (AMD EPYC, Intel Xeon).", "r²SCAN+rVV10 single point on a slab, with a search for lower electronic states, 2 runs (64 to 65 atoms): 303 to 937 s each on 16 vCPUs (AMD EPYC, Intel Xeon).", "optB88-vdW single point on a slab, with a search for lower electronic states, 2 runs (64 to 65 atoms): 140 to 321 s each on 16 vCPUs (AMD EPYC, Intel Xeon).", "RPBE single point on a slab, with a search for lower electronic states, 2 runs (64 to 65 atoms): 141 to 381 s each on 16 vCPUs (Intel Xeon).", "rev-vdW-DF2 force constants of an adsorbate by finite differences in the DFT code (65 atoms): 279 s on 16 vCPUs (Intel Xeon)."]}